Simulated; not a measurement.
{"formula": "ZrCo4P2", "space_group": "P4_2/mnm", "property": "magnetic ground state among collinear orders", "method": {"name": "r²SCAN", "program": "dft", "known_error": "On metals of V to Ni other than oxides and halides in our tests, it told rightly whether a magnet has a net moment or is an antiferromagnet in 82 of 96, made strong magnets' net moments 14% too large on average, and gave moments to 13 of 22 that have no magnetic order. Its competing phases and elements may have used any of our builds. Put on one zero, their energies agreed within 0.13 meV per atom in nine of ten, but about one magnetic run in fifty ended in another state."}, "notes": ["The moments are spins alone, and a site's is that within a sphere whose radius is about 0.4 of its atom's shortest bond.", "r²SCAN puts the magnetic metals Cr, Fe and Co too low in energy beside many of their compounds, so one that has been made can seem unstable, most of all where that element is among its competing phases.", "Plain r²SCAN's moments in the antiferromagnetic metals that we tested were about right where the measured ones are large, but 1 to 2 μB too high where those are about 2 μB or less. Plain r²SCAN also gives moments, small or large, to many metals that have no magnetic order."], "caution": "Some of these results are doubtful; see the notes after them.", "values": {"magnetic_order": "antiferromagnetic", "kind_of_order_is_decided_in_this_method": true, "net_moment_μB_per_formula_unit": 0.0, "site_moments_μB": {"Co": [1.18, -1.18]}, "list_of_orders": [{"order": "the ground state's order (spins opposed in none of the other Co–Co pairs at 2.49 Å, none of the bridged Co–Co pairs at 2.50 Å, all of the Co–Co pairs at 2.51 Å and all at 4.09 Å)", "energy_meV_per_magnetic_atom": -10.1}, {"order": "spins opposed in none of the other Co–Co pairs at 2.49 Å, none of the bridged Co–Co pairs at 2.50 Å, half of the Co–Co pairs at 2.51 Å and half at 4.09 Å", "energy_meV_per_magnetic_atom": -4.1}, {"order": "parallel spins", "energy_meV_per_magnetic_atom": 0}, {"order": "spins opposed in all of the other Co–Co pairs at 2.49 Å, half of the bridged Co–Co pairs at 2.50 Å, none of the Co–Co pairs at 2.51 Å and none at 4.09 Å (0.9 μB on Co)", "energy_meV_per_magnetic_atom": 52}]}, "structure": {"cell": {"a": 6.881, "c": 3.542}, "sites": [["Zr", "2a", 0, 0, 0], ["Co", "8i", 0.1622, 0.58, 0], ["P", "4f", 0.2787, 0.2787, 0]], "relaxed_in": "r²SCAN", "starting_structure": "a calculated one from the Alexandria database"}, "ground_state": {"method": "r²SCAN", "program": "dft", "energy_above_hull_meV_per_atom": 73}, "notes_on_the_results": {"notes": ["By their coarse meshes of k-points, the list's energies can be several meV off.", "Spins are opposed in 1/6 of the Co–Co pairs at 2.50 Å and in none at 3.54 Å.", "This is the lowest state found from 39 collinear starts. The list's distances and energies, per Co, are from rougher runs with fewer k-points, on the structure relaxed from parallel spins. With the two compared states relaxed and with the full k-points, this state lies 11.3 meV per Co below parallel spins. The list leaves out further states, from +45 up."]}}